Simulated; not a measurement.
{"formula": "Zn2NpO2(PO4)2", "space_group": "C2/m", "property": "relaxed structure and formation energy", "method": {"name": "r²SCAN+U (U = 1 eV on Np)", "program": "dft", "known_error": "On 18 oxides and halides of Np and Pu in our tests, each left out of the fit of its elements' energies, it missed measured formation enthalpies by 0.04 eV per atom on average, but, partly against estimated enthalpies, it put some halides 0.05 to 0.27 too low."}, "notes": ["A learned potential took the relaxation's first steps, and DFT finished it. No distortion of lower symmetry was looked for, except any that an order of spins or orbitals brings, so the crystal may be unstable against one.", "The values with spin–orbit coupling rest on a further run, with no atom moved and the spins started along c. All the others leave it out.", "The hull is built from a list of measured and predicted phases of these elements, in the same method. Most of those were relaxed by a learned potential and then loosely by DFT, which in a few left the potential's cell as it was.", "The energies of the metals with a U, and of O₂, F₂ and Cl₂, each have a shift that is fitted to measured formation enthalpies.", "A label such as O1 counts that element's sites, in the structure's order.", "The formation energy is relative to hcp Zn, Np's fitted energy, black P (measured enthalpies usually start from red P or else from white P, which lies higher) and O₂'s fitted energy.", "The moments on neptunium are the spins alone, without the orbital moment, which opposes the spin and is usually as large or larger. The real moments on neptunium, and their order, may be quite different, or they may vanish.", "Neptunium has no stable isotope, so this crystal is radioactive.", "The formation energy isn't corrected for spin–orbit coupling.", "In our tests on NpO₂ and PuO₂, the gap in r²SCAN+U was 0.9 to 1.4 eV too narrow (against the measured gaps in McCleskey et al., J. Appl. Phys. 113, 013515, 2013).", "With spin–orbit coupling a gap in r²SCAN+U is usually too narrow, so it needn't be nearer the real one than the gap without.", "r²SCAN+U can choose the wrong magnetic order, or give one to a crystal that really has none."], "caution": "Some of these results are doubtful; see the notes after them.", "values": {"formation_energy_eV_per_atom": -2.456, "energy_above_hull_meV_per_atom": 0, "band_gap_eV": 1.88, "gap_is_direct": false, "least_direct_gap_eV": 2.04, "density_g_per_cm3": 5.14, "volume_Å3_per_atom": 12.71, "magnetic_order": "ferromagnetic", "kind_of_order_is_decided_in_this_method": false, "net_moment_μB_per_formula_unit": 1.0, "band_gap_with_spin_orbit_eV": 1.66, "dimensions_of_bonding": 3, "is_polar": false, "nearest_neighbours_Å": {"P–O": 1.53, "Np–O": 1.84, "Zn–O": 2.03}, "neighbours": {"Zn": "6 O (2 at 2.03, 2 at 2.05 and 2 at 2.25 Å) [ZnO₆ octahedron, uneven bonds, angles 78 to 102°]", "Np": "6 O (2 at 1.84 and 4 at 2.20 Å, the nearest two 180° apart) [NpO₆ octahedron, uneven bonds]", "P": "4 O (2 at 1.53, 1 at 1.54 and 1 at 1.55 Å)", "O1": "1 Np at 1.84 Å and 2 Zn at 2.25 Å", "O2 and O3": "1 P at 1.54 to 1.55 Å and 2 Zn at 2.03 to 2.05 Å", "O4": "1 P at 1.53 Å and 1 Np at 2.20 Å"}, "shortest_distances_of_other_pairs_Å": {"Zn–Zn": 2.85, "Zn–Np": 3.76}, "lowest_mixture_of_other_formulas": [{"formula": "Zn3(PO4)2", "space_group": "C2/c", "share_of_atoms": 0.578, "formation_energy_eV_per_atom": -2.224, "structure_is_from": "the Materials Project"}, {"formula": "NpO(PO4)", "space_group": "P-1", "share_of_atoms": 0.311, "formation_energy_eV_per_atom": -2.913, "structure_is_by_analogy": true}, {"formula": "NpO3", "space_group": "I4/mcm", "share_of_atoms": 0.089, "formation_energy_eV_per_atom": -2.846, "structure_is_by_analogy": true}, {"formula": "O2", "share_of_atoms": 0.022}], "energy_above_that_mixture_meV_per_atom": -12}, "structure": {"cell": {"a": 13.935, "b": 5.699, "c": 5.129, "beta": 110.62}, "sites": [["Zn", "4e", 0.25, 0.25, 0], ["Np", "2a", 0, 0, 0], ["P", "4i", 0.3649, 0, 0.614], ["O", "4i", 0.1172, 0, 0.9131], ["O", "4i", 0.2861, 0, 0.7635], ["O", "4i", 0.3099, 0, 0.2961], ["O", "8j", 0.0683, 0.2794, 0.3048]], "relaxed_in": "r²SCAN+U (U = 1 eV on Np)", "before_relaxation": {"source": "a guess, made by putting other elements into another crystal's structure, and relaxing or resizing it with learned potentials", "space_group": "C2", "cell": {"a": 14.047, "b": 5.709, "c": 5.141, "beta": 111.08}, "sites": [["Zn", "4c", 0.2367, 0, 0.4888], ["Np", "2a", 0, 0.2354, 0], ["P", "4c", 0.1375, 0.7358, 0.895], ["O", "4c", 0.0703, 0.9546, 0.8395], ["O", "4c", 0.0728, 0.5141, 0.843], ["O", "4c", 0.1132, 0.2317, 0.3261], ["O", "4c", 0.1966, 0.7387, 0.6956], ["O", "4c", 0.2123, 0.7411, 0.2005]]}}, "notes_on_the_results": {"notes": ["Another state ties with parallel spins, which are shown by convention.", "The lowest orders that were compared lie within 1 meV per magnetic atom of each other, so in this method the crystal would order only below about 10 K, if at all, unless other pairs of spins couple more strongly.", "The crystal's relaxation began in space group C2 with 15 atoms in the primitive cell, and ended within 0.03 Å of the higher symmetry of space group C2/m.", "Through its 6 O, Zn shares faces with 2 Zn, and corners with 2 Np and 4 P. Through its 6 O, Np shares corners with 4 Zn and 4 P. Through its 4 O, P shares corners with 4 Zn and 2 Np.", "Another structure of this formula, one built by analogy with a form of Cu₂UP₂O₁₀, in space group C2, lies 1 meV per atom above the crystal, which counts as a tie, and has nearly the same volume.", "The magnetic order is undecided, since the lowest states are too close to rank with confidence.", "The gap depends on the order: in r²SCAN+U and on the same k-points, another state, with opposed spins and no net moment, has a gap that is 0.14 eV wider.", "Occupations of the f shells' natural orbitals, out of 1 for each spin, with U = 1 eV on Np: Np, majority 1.00, 0.57, 0.26, 0.24, 0.17, 0.12, 0.06 and minority 0.50, 0.22, 0.20, 0.14, 0.11, 0.06, 0.00. These 5f orbitals are found without spin–orbit coupling, which would mix them, so the real states are combinations of them.", "The electrons with a U may settle in several states, and this is the lowest that a search found in this cell.", "The band gap is indirect, from Γ to the zone-boundary point k = (0.5, 0.5, 0). Both edges of the gap belong to the majority spin. The least direct gap within one spin lies at Γ. Here k is in the reciprocal axes of the conventional cell."]}, "run_times": {"relaxation_and_ground_state": ["The learned potential PET-OMat, first guess at the structure, which DFT may not use (15 atoms): 11 s on 4 vCPUs (Intel Xeon).", "r²SCAN+U single point, 9 runs: from 23 s (15 atoms, 32 k-points, spin-polarised, light settings) to 67 s (15 atoms, 48 k-points, spin-polarised) on 4 vCPUs (Intel Xeon), summing to 5.3 min.", "r²SCAN+U single point, 7 runs (spin-polarised): from 9 s (30 atoms, 16 k-points, light settings) to 25 s (15 atoms, 48 k-points) on 16 vCPUs, summing to 1.9 min.", "r²SCAN+U search for the lowest filling of the orbitals, 2 runs (15 atoms, 15 k-points, spin-polarised, light settings): 14 to 20 s each on 4 vCPUs (Intel Xeon).", "r²SCAN+U relaxation, 4 runs (spin-polarised): from 83 s (15 atoms, 48 k-points, 13 steps) to 24 min (30 atoms, 3×3×3 k-mesh, 17 steps) on 16 vCPUs, summing to 35 min.", "r²SCAN+U single point with band energies, 2 runs (15 atoms, 224 k-points, spin-polarised): 22 s (bands at 79 k-points) and 29 s (bands at 12 k-points) on 16 vCPUs.", "r²SCAN+U single point with band energies (15 atoms, 32 k-points, bands at 14 k-points, spin-polarised): 48 s on 4 vCPUs (Intel Xeon).", "r²SCAN+U+SOC single point with band energies, 2 runs (15 atoms, 32 k-points): 2.1 min (bands at 14 k-points) and 2.9 min (with a search for the band edges over many further k-points) on 16 vCPUs.", "Together these used 12 vCPU-hours."]}}